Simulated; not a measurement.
{"material": "amorphous La₀.₇Ta₀.₃O₁.₈ on 4H-SiC", "family": "amorphous insulators on GaN and silicon carbide", "design": {"channel": "4H-SiC", "host": "La", "guest": "Ta", "share": 0.3, "nitrogen": 0}, "what": "one periodic stack of amorphous La₀.₇Ta₀.₃O₁.₈ and 4H-SiC(0001), with two interfaces", "formula": "La21Ta9C120H24O66Si120", "method": "Quenched from the melt with the learned potential PET-MAD, and partly relaxed in r²SCAN with the channel's inner planes held. The barriers use this stack's line-up, HSE06 edges for the channel, and dielectric-dependent PBE0 edges for the vibrating glass. The channel is two mirrored halves, whose backs are capped with hydrogen and face each other across a gap.", "check_against_measurements": {"summary": "Barriers for holes were compared with 18 photoemission values from three groups, mostly of simple oxides on GaN. A change of insulator within one group's values was 0.63 eV off, against 1.03 eV for predicting no change, but among the metal oxides alone it was hardly better than predicting no change. Barriers for electrons failed the same check (1.6 eV off, no better than no change), and oxynitrides, the interface's own dipole and the other properties are unchecked.", "properties": {"barrier for holes": {"bar": "missed, with an error in a change of 0.63 eV, where 0.5 was allowed and predicting no change gives 1.03", "least_change_taken_as_resolved": "0.65 eV"}}, "failed": {"barrier for electrons": "an error in a change of 1.63 eV, against a bar of 0.50 and 1.60 for predicting no change"}}, "known_limit": "Against 12 measured cases on GaN and SiC, ten of this method's conduction edges were within about 0.8 eV, as often high as low. MgO's was about 3 eV too low, and that of an oxide of Al and Ti 1.5 eV too high. So a change in the barrier for electrons between insulators was no better than predicting none.", "caveats": ["By our own rule, a cell is partly crystallised if its cations' strongest Bragg peak is over half a perfect crystal's. Glassy ones have 0.15 to 0.4 of it, and some lie between.", "The hybrid's gaps of these glasses can miss those of real films by about 2 eV either way. Silica's is 9.9 eV against a measured 8.9 (Afanas'ev and Stesmans, 2000), and MgO's barriers on GaN are 2.3 eV for holes and 0.1 for electrons, against a measured 1.2 and 2.8 (Supardan and colleagues, 2019)."], "quench_ps": 13.8, "partly_crystallised": false, "strongest_bragg_peak_of_the_cations": 0.401, "barriers_ev": {"electrons": 1.036, "holes": 1.497}, "r2scan_gap_at_one_k_point_ev": 1.663, "largest_force_left_ev_angstrom": 0.072, "structure_from_learned_potential": {"lattice_angstrom": [[9.228, 5.328, 0.0], [-9.228, 5.328, 0.0], [0.0, 0.0, 45.159]], "sites_fractional": [["Si", 0.0026, 0.5012, 0.6084], ["Si", 0.1693, 0.8359, 0.6073], ["Si", 0.0012, 0.9991, 0.6094], ["Si", 0.1621, 0.3292, 0.6051], ["Si", 0.3364, 0.6661, 0.6077], ["Si", 0.3356, 0.1729, 0.608], ["Si", 0.5044, 0.5015, 0.6017], ["Si", 0.6662, 0.8353, 0.6086], ["Si", 0.4966, 0.998, 0.6065], ["Si", 0.669, 0.3338, 0.6086], ["Si", 0.834, 0.6718, 0.6072], ["Si", 0.8336, 0.168, 0.6074], ["C", 0.1688, 0.6669, 0.5938], ["C", 0.3332, 0.0043, 0.593], ["C", 0.1662, 0.1654, 0.5931], ["C", 0.3322, 0.4976, 0.5926], ["C", 0.4998, 0.8323, 0.593], ["C", 0.5038, 0.3332, 0.5925], ["C", 0.6685, 0.6714, 0.5921], ["C", 0.8349, 0.0012, 0.5943], ["C", 0.6668, 0.1666, 0.5935], ["C", 0.8354, 0.5022, 0.5943], ["C", 0.0018, 0.8352, 0.5932], ["C", 0.9987, 0.3346, 0.5926], ["Si", 0.1668, 0.6667, 0.5517], ["Si", 0.333, 0.0009, 0.5514], ["Si", 0.1661, 0.1654, 0.5514], ["Si", 0.3332, 0.4997, 0.5506], ["Si", 0.5, 0.8332, 0.5514], ["Si", 0.5008, 0.3329, 0.5508], ["Si", 0.6671, 0.6678, 0.5507], ["Si", 0.8336, 0.0001, 0.552], ["Si", 0.6668, 0.1667, 0.5516], ["Si", 0.834, 0.5004, 0.5519], ["Si", 0.0004, 0.834, 0.5516], ["Si", 0.9992, 0.3335, 0.551], ["C", 0.1667, 0.5, 0.5373], ["C", 0.3333, 0.8333, 0.5373], ["C", 0.1667, 1.0, 0.5373], ["C", 0.3333, 0.3333, 0.5373], ["C", 0.5, 0.6667, 0.5373], ["C", 0.5, 0.1667, 0.5373], ["C", 0.6667, 0.5, 0.5373], ["C", 0.8333, 0.8333, 0.5373], ["C", 0.6667, 1.0, 0.5373], ["C", 0.8333, 0.3333, 0.5373], ["C", 0.0, 0.6667, 0.5373], ["C", 0.0, 0.1667, 0.5373], ["Si", 0.1667, 0.5, 0.4953], ["Si", 0.3333, 0.8333, 0.4953], ["Si", 0.1667, 1.0, 0.4953], ["Si", 0.3333, 0.3333, 0.4953], ["Si", 0.5, 0.6667, 0.4953], ["Si", 0.5, 0.1667, 0.4953], ["Si", 0.6667, 0.5, 0.4953], ["Si", 0.8333, 0.8333, 0.4953], ["Si", 0.6667, 1.0, 0.4953], ["Si", 0.8333, 0.3333, 0.4953], ["Si", 0.0, 0.6667, 0.4953], ["Si", 0.0, 0.1667, 0.4953], ["C", 0.1667, 0.6667, 0.4814], ["C", 0.3333, 0.0, 0.4814], ["C", 0.1667, 0.1667, 0.4814], ["C", 0.3333, 0.5, 0.4814], ["C", 0.5, 0.8333, 0.4814], ["C", 0.5, 0.3333, 0.4814], ["C", 0.6667, 0.6667, 0.4814], ["C", 0.8333, 0.0, 0.4814], ["C", 0.6667, 0.1667, 0.4814], ["C", 0.8333, 0.5, 0.4814], ["C", 0.0, 0.8333, 0.4814], ["C", 0.0, 0.3333, 0.4814], ["Si", 0.1667, 0.6667, 0.4396], ["Si", 0.3333, 0.0, 0.4396], ["Si", 0.1667, 0.1667, 0.4396], ["Si", 0.3333, 0.5, 0.4396], ["Si", 0.5, 0.8333, 0.4396], ["Si", 0.5, 0.3333, 0.4396], ["Si", 0.6667, 0.6667, 0.4396], ["Si", 0.8333, 0.0, 0.4396], ["Si", 0.6667, 0.1667, 0.4396], ["Si", 0.8333, 0.5, 0.4396], ["Si", 0.0, 0.8333, 0.4396], ["Si", 0.0, 0.3333, 0.4396], ["C", 1.0, 0.5, 0.4258], ["C", 0.1667, 0.8333, 0.4258], ["C", 0.0, 0.0, 0.4258], ["C", 0.1667, 0.3333, 0.4258], ["C", 0.3333, 0.6667, 0.4258], ["C", 0.3333, 0.1667, 0.4258], ["C", 0.5, 0.5, 0.4258], ["C", 0.6667, 0.8333, 0.4258], ["C", 0.5, 1.0, 0.4258], ["C", 0.6667, 0.3333, 0.4258], ["C", 0.8333, 0.6667, 0.4258], ["C", 0.8333, 0.1667, 0.4258], ["Si", 1.0, 0.5, 0.3838], ["Si", 0.1667, 0.8333, 0.3838], ["Si", 0.0, 0.0, 0.3838], ["Si", 0.1667, 0.3333, 0.3838], ["Si", 0.3333, 0.6667, 0.3838], ["Si", 0.3333, 0.1667, 0.3838], ["Si", 0.5, 0.5, 0.3838], ["Si", 0.6667, 0.8333, 0.3838], ["Si", 0.5, 1.0, 0.3838], ["Si", 0.6667, 0.3333, 0.3838], ["Si", 0.8333, 0.6667, 0.3838], ["Si", 0.8333, 0.1667, 0.3838], ["C", 0.1667, 0.6667, 0.3699], ["C", 0.3333, 0.0, 0.3699], ["C", 0.1667, 0.1667, 0.3699], ["C", 0.3333, 0.5, 0.3699], ["C", 0.5, 0.8333, 0.3699], ["C", 0.5, 0.3333, 0.3699], ["C", 0.6667, 0.6667, 0.3699], ["C", 0.8333, 0.0, 0.3699], ["C", 0.6667, 0.1667, 0.3699], ["C", 0.8333, 0.5, 0.3699], ["C", 0.0, 0.8333, 0.3699], ["C", 0.0, 0.3333, 0.3699], ["H", 0.1667, 0.6667, 0.3462], ["H", 0.3333, 0.0, 0.3462], ["H", 0.1667, 0.1667, 0.3462], ["H", 0.3333, 0.5, 0.3462], ["H", 0.5, 0.8333, 0.3462], ["H", 0.5, 0.3333, 0.3462], ["H", 0.6667, 0.6667, 0.3462], ["H", 0.8333, 0.0, 0.3462], ["H", 0.6667, 0.1667, 0.3462], ["H", 0.8333, 0.5, 0.3462], ["H", 0.0, 0.8333, 0.3462], ["H", 0.0, 0.3333, 0.3462], ["Si", 0.0008, 0.5022, 0.9999], ["Si", 0.1647, 0.8301, 0.9989], ["Si", 0.9952, 0.995, 0.9995], ["Si", 0.1662, 0.3295, 0.0002], ["Si", 0.3309, 0.6612, 0.9994], ["Si", 0.3312, 0.165, 0.9992], ["Si", 0.4973, 0.4974, 0.9982], ["Si", 0.6604, 0.8343, 0.9995], ["Si", 0.4969, 0.0001, 0.0007], ["Si", 0.6729, 0.3314, 0.0004], ["Si", 0.8342, 0.664, 0.9986], ["Si", 0.8311, 0.1637, 0.0032], ["C", 0.1673, 0.6658, 0.0138], ["C", 0.329, 0.998, 0.0138], ["C", 0.1633, 0.1627, 0.0138], ["C", 0.3325, 0.4966, 0.014], ["C", 0.4945, 0.8306, 0.0141], ["C", 0.502, 0.3325, 0.0127], ["C", 0.6657, 0.6659, 0.012], ["C", 0.8306, 0.9964, 0.0145], ["C", 0.665, 0.1639, 0.0154], ["C", 0.8347, 0.5004, 0.0143], ["C", 0.9986, 0.8304, 0.0135], ["C", 0.0007, 0.3342, 0.0136], ["Si", 0.167, 0.6669, 0.0555], ["Si", 0.332, 0.9994, 0.0554], ["Si", 0.1662, 0.1658, 0.0555], ["Si", 0.3335, 0.4995, 0.0556], ["Si", 0.4987, 0.8326, 0.0556], ["Si", 0.5004, 0.3334, 0.055], ["Si", 0.6665, 0.6663, 0.0548], ["Si", 0.8328, 0.9994, 0.056], ["Si", 0.6665, 0.1661, 0.0565], ["Si", 0.8337, 0.5006, 0.0557], ["Si", 0.9999, 0.8328, 0.0553], ["Si", 0.9999, 0.3334, 0.0558], ["C", 0.1667, 0.5, 0.0696], ["C", 0.3333, 0.8333, 0.0696], ["C", 0.1667, 1.0, 0.0696], ["C", 0.3333, 0.3333, 0.0696], ["C", 0.5, 0.6667, 0.0696], ["C", 0.5, 0.1667, 0.0696], ["C", 0.6667, 0.5, 0.0696], ["C", 0.8333, 0.8333, 0.0696], ["C", 0.6667, 1.0, 0.0696], ["C", 0.8333, 0.3333, 0.0696], ["C", 0.0, 0.6667, 0.0696], ["C", 0.0, 0.1667, 0.0696], ["Si", 0.1667, 0.5, 0.1115], ["Si", 0.3333, 0.8333, 0.1115], ["Si", 0.1667, 1.0, 0.1115], ["Si", 0.3333, 0.3333, 0.1115], ["Si", 0.5, 0.6667, 0.1115], ["Si", 0.5, 0.1667, 0.1115], ["Si", 0.6667, 0.5, 0.1115], ["Si", 0.8333, 0.8333, 0.1115], ["Si", 0.6667, 1.0, 0.1115], ["Si", 0.8333, 0.3333, 0.1115], ["Si", 0.0, 0.6667, 0.1115], ["Si", 0.0, 0.1667, 0.1115], ["C", 0.1667, 0.6667, 0.1255], ["C", 0.3333, 0.0, 0.1255], ["C", 0.1667, 0.1667, 0.1255], ["C", 0.3333, 0.5, 0.1255], ["C", 0.5, 0.8333, 0.1255], ["C", 0.5, 0.3333, 0.1255], ["C", 0.6667, 0.6667, 0.1255], ["C", 0.8333, 0.0, 0.1255], ["C", 0.6667, 0.1667, 0.1255], ["C", 0.8333, 0.5, 0.1255], ["C", 0.0, 0.8333, 0.1255], ["C", 0.0, 0.3333, 0.1255], ["Si", 0.1667, 0.6667, 0.1673], ["Si", 0.3333, 0.0, 0.1673], ["Si", 0.1667, 0.1667, 0.1673], ["Si", 0.3333, 0.5, 0.1673], ["Si", 0.5, 0.8333, 0.1673], ["Si", 0.5, 0.3333, 0.1673], ["Si", 0.6667, 0.6667, 0.1673], ["Si", 0.8333, 0.0, 0.1673], ["Si", 0.6667, 0.1667, 0.1673], ["Si", 0.8333, 0.5, 0.1673], ["Si", 0.0, 0.8333, 0.1673], ["Si", 0.0, 0.3333, 0.1673], ["C", 1.0, 0.5, 0.1811], ["C", 0.1667, 0.8333, 0.1811], ["C", 0.0, 0.0, 0.1811], ["C", 0.1667, 0.3333, 0.1811], ["C", 0.3333, 0.6667, 0.1811], ["C", 0.3333, 0.1667, 0.1811], ["C", 0.5, 0.5, 0.1811], ["C", 0.6667, 0.8333, 0.1811], ["C", 0.5, 1.0, 0.1811], ["C", 0.6667, 0.3333, 0.1811], ["C", 0.8333, 0.6667, 0.1811], ["C", 0.8333, 0.1667, 0.1811], ["Si", 1.0, 0.5, 0.223], ["Si", 0.1667, 0.8333, 0.223], ["Si", 0.0, 0.0, 0.223], ["Si", 0.1667, 0.3333, 0.223], ["Si", 0.3333, 0.6667, 0.223], ["Si", 0.3333, 0.1667, 0.223], ["Si", 0.5, 0.5, 0.223], ["Si", 0.6667, 0.8333, 0.223], ["Si", 0.5, 1.0, 0.223], ["Si", 0.6667, 0.3333, 0.223], ["Si", 0.8333, 0.6667, 0.223], ["Si", 0.8333, 0.1667, 0.223], ["C", 0.1667, 0.6667, 0.237], ["C", 0.3333, 0.0, 0.237], ["C", 0.1667, 0.1667, 0.237], ["C", 0.3333, 0.5, 0.237], ["C", 0.5, 0.8333, 0.237], ["C", 0.5, 0.3333, 0.237], ["C", 0.6667, 0.6667, 0.237], ["C", 0.8333, 0.0, 0.237], ["C", 0.6667, 0.1667, 0.237], ["C", 0.8333, 0.5, 0.237], ["C", 0.0, 0.8333, 0.237], ["C", 0.0, 0.3333, 0.237], ["H", 0.1667, 0.6667, 0.2607], ["H", 0.3333, 0.0, 0.2607], ["H", 0.1667, 0.1667, 0.2607], ["H", 0.3333, 0.5, 0.2607], ["H", 0.5, 0.8333, 0.2607], ["H", 0.5, 0.3333, 0.2607], ["H", 0.6667, 0.6667, 0.2607], ["H", 0.8333, 0.0, 0.2607], ["H", 0.6667, 0.1667, 0.2607], ["H", 0.8333, 0.5, 0.2607], ["H", 0.0, 0.8333, 0.2607], ["H", 0.0, 0.3333, 0.2607], ["Ta", 0.0125, 0.3231, 0.6717], ["O", 0.9426, 0.6133, 0.8571], ["O", 0.7753, 0.4443, 0.7692], ["O", 0.5256, 0.6379, 0.8162], ["O", 0.4819, 0.492, 0.9618], ["La", 0.2233, 0.7141, 0.6809], ["O", 0.1529, 0.3277, 0.6415], ["O", 0.4301, 0.6439, 0.9087], ["La", 0.1423, 0.0922, 0.9249], ["La", 0.3968, 0.4672, 0.6654], ["O", 0.1776, 0.839, 0.643], ["Ta", 0.5142, 0.3855, 0.7288], ["La", 0.7513, 0.0454, 0.8682], ["O", 0.0336, 0.7295, 0.6951], ["O", 0.6669, 0.8343, 0.6442], ["O", 0.6969, 0.3256, 0.9651], ["Ta", 0.0105, 0.6589, 0.933], ["O", 0.8825, 0.3544, 0.6983], ["Ta", 0.7675, 0.4451, 0.8671], ["O", 0.1721, 0.0474, 0.8703], ["La", 0.8185, 0.5381, 0.6785], ["Ta", 0.0394, 0.909, 0.7586], ["O", 0.8451, 0.6608, 0.9622], ["O", 0.1713, 0.6975, 0.9098], ["La", 0.8776, 0.2537, 0.9348], ["La", 0.7316, 0.6334, 0.7888], ["O", 0.5429, 0.5275, 0.756], ["O", 0.9332, 0.0494, 0.8405], ["O", 0.6684, 0.3326, 0.6445], ["O", 0.7143, 0.7979, 0.8751], ["Ta", 0.3121, 0.4824, 0.9342], ["O", 0.344, 0.1138, 0.8256], ["O", 0.6506, 0.8463, 0.9641], ["O", 0.3278, 0.6441, 0.9631], ["La", 0.5079, 0.5524, 0.8673], ["O", 0.8219, 0.6823, 0.6425], ["O", 0.3539, 0.6924, 0.7722], ["La", 0.1613, 0.1923, 0.8236], ["La", 0.5346, 0.2958, 0.93], ["O", 0.8492, 0.3205, 0.8613], ["O", 0.9793, 0.9854, 0.9638], ["La", 0.5647, 0.2248, 0.797], ["O", 0.3416, 0.2001, 0.6438], ["O", 0.3404, 0.6483, 0.6434], ["O", 0.3826, 0.9578, 0.7023], ["La", 0.4891, 0.9132, 0.7445], ["O", 0.8443, 0.1834, 0.644], ["O", 0.9978, 0.368, 0.7535], ["O", 0.0024, 0.5094, 0.9637], ["O", 0.0732, 0.0109, 0.7216], ["O", 0.1924, 0.8694, 0.7589], ["O", 0.4808, 0.9871, 0.7931], ["O", 0.9116, 0.0649, 0.9082], ["O", 0.3277, 0.1697, 0.9635], ["La", 0.1091, 0.5193, 0.8705], ["O", 0.3368, 0.3001, 0.7069], ["O", 0.0741, 0.0854, 0.7766], ["O", 0.4966, 0.0133, 0.9655], ["O", 0.1826, 0.4596, 0.6928], ["O", 0.1669, 0.3292, 0.964], ["La", 0.8125, 0.8916, 0.6844], ["La", 0.9426, 0.8452, 0.8575], ["O", 0.4853, 0.9892, 0.6419], ["O", 0.9778, 0.799, 0.9119], ["O", 0.3534, 0.0605, 0.9108], ["La", 0.6191, 0.1187, 0.6786], ["O", 0.1336, 0.411, 0.9135], ["O", 0.2465, 0.3821, 0.7857], ["O", 0.3828, 0.9137, 0.8619], ["La", 0.2481, 0.8433, 0.8068], ["La", 0.2049, 0.0194, 0.6795], ["O", 0.6737, 0.512, 0.8947], ["O", 0.0071, 0.4933, 0.6453], ["O", 0.2739, 0.434, 0.8449], ["O", 0.8896, 0.4785, 0.9109], ["O", 0.2174, 0.6257, 0.8246], ["Ta", 0.3331, 0.5652, 0.8028], ["O", 0.155, 0.812, 0.9625], ["O", 0.6543, 0.335, 0.7145], ["O", 0.5567, 0.2442, 0.8714], ["Ta", 0.8214, 0.3393, 0.7419], ["O", 0.6586, 0.9506, 0.707], ["O", 0.6944, 0.1588, 0.7553], ["Ta", 0.3702, 0.0764, 0.8682], ["O", 0.6627, 0.0906, 0.9111], ["O", 0.9803, 0.165, 0.6938], ["La", 0.7653, 0.7985, 0.9287], ["O", 0.9893, 0.8225, 0.8026], ["O", 0.8483, 0.7734, 0.7483], ["La", 0.4209, 0.8734, 0.9262], ["O", 0.5956, 0.5383, 0.6956], ["O", 0.441, 0.236, 0.7582], ["O", 0.6712, 0.4642, 0.8329], ["O", 0.0067, 0.9969, 0.6455], ["La", 0.1337, 0.2607, 0.7389], ["O", 0.3552, 0.3559, 0.9114]]}, "structure_after_r2scan": {"lattice_angstrom": [[9.228, 5.328, 0.0], [-9.228, 5.328, 0.0], [0.0, 0.0, 45.159]], "sites_fractional": [["Si", 0.0037, 0.5022, 0.608], ["Si", 0.1696, 0.8367, 0.6071], ["Si", 0.9997, 0.9984, 0.6092], ["Si", 0.161, 0.3274, 0.6052], ["Si", 0.3382, 0.6676, 0.6073], ["Si", 0.3339, 0.1719, 0.608], ["Si", 0.5044, 0.5021, 0.5965], ["Si", 0.6659, 0.8368, 0.6085], ["Si", 0.4969, 0.9978, 0.6066], ["Si", 0.6715, 0.3365, 0.6085], ["Si", 0.835, 0.6706, 0.607], ["Si", 0.834, 0.1685, 0.6077], ["C", 0.1701, 0.6678, 0.5938], ["C", 0.3341, 0.0051, 0.593], ["C", 0.1655, 0.1647, 0.593], ["C", 0.3327, 0.497, 0.5926], ["C", 0.5006, 0.833, 0.5926], ["C", 0.5038, 0.3342, 0.5928], ["C", 0.6687, 0.6714, 0.5922], ["C", 0.8344, 0.0015, 0.5942], ["C", 0.667, 0.1677, 0.5938], ["C", 0.8365, 0.5027, 0.5939], ["C", 0.0014, 0.8348, 0.5932], ["C", 0.9993, 0.3348, 0.5926], ["Si", 0.1672, 0.6673, 0.5518], ["Si", 0.3328, 0.0009, 0.5515], ["Si", 0.1654, 0.1647, 0.5515], ["Si", 0.3324, 0.4994, 0.55], ["Si", 0.5001, 0.8337, 0.5514], ["Si", 0.5006, 0.332, 0.5503], ["Si", 0.6679, 0.6687, 0.5501], ["Si", 0.8334, 0.0005, 0.5521], ["Si", 0.6672, 0.1669, 0.5518], ["Si", 0.8348, 0.5004, 0.5518], ["Si", 0.0007, 0.8339, 0.5517], ["Si", 0.9989, 0.333, 0.5512], ["C", 0.1667, 0.5, 0.5373], ["C", 0.3333, 0.8333, 0.5373], ["C", 0.1667, 1.0, 0.5373], ["C", 0.3333, 0.3333, 0.5373], ["C", 0.5, 0.6667, 0.5373], ["C", 0.5, 0.1667, 0.5373], ["C", 0.6667, 0.5, 0.5373], ["C", 0.8333, 0.8333, 0.5373], ["C", 0.6667, 1.0, 0.5373], ["C", 0.8333, 0.3333, 0.5373], ["C", 0.0, 0.6667, 0.5373], ["C", 0.0, 0.1667, 0.5373], ["Si", 0.1667, 0.5, 0.4953], ["Si", 0.3333, 0.8333, 0.4953], ["Si", 0.1667, 1.0, 0.4953], ["Si", 0.3333, 0.3333, 0.4953], ["Si", 0.5, 0.6667, 0.4953], ["Si", 0.5, 0.1667, 0.4953], ["Si", 0.6667, 0.5, 0.4953], ["Si", 0.8333, 0.8333, 0.4953], ["Si", 0.6667, 1.0, 0.4953], ["Si", 0.8333, 0.3333, 0.4953], ["Si", 0.0, 0.6667, 0.4953], ["Si", 0.0, 0.1667, 0.4953], ["C", 0.1667, 0.6667, 0.4814], ["C", 0.3333, 0.0, 0.4814], ["C", 0.1667, 0.1667, 0.4814], ["C", 0.3333, 0.5, 0.4814], ["C", 0.5, 0.8333, 0.4814], ["C", 0.5, 0.3333, 0.4814], ["C", 0.6667, 0.6667, 0.4814], ["C", 0.8333, 0.0, 0.4814], ["C", 0.6667, 0.1667, 0.4814], ["C", 0.8333, 0.5, 0.4814], ["C", 0.0, 0.8333, 0.4814], ["C", 0.0, 0.3333, 0.4814], ["Si", 0.1667, 0.6667, 0.4396], ["Si", 0.3333, 0.0, 0.4396], ["Si", 0.1667, 0.1667, 0.4396], ["Si", 0.3333, 0.5, 0.4396], ["Si", 0.5, 0.8333, 0.4396], ["Si", 0.5, 0.3333, 0.4396], ["Si", 0.6667, 0.6667, 0.4396], ["Si", 0.8333, 0.0, 0.4396], ["Si", 0.6667, 0.1667, 0.4396], ["Si", 0.8333, 0.5, 0.4396], ["Si", 0.0, 0.8333, 0.4396], ["Si", 0.0, 0.3333, 0.4396], ["C", 1.0, 0.5, 0.4258], ["C", 0.1667, 0.8333, 0.4258], ["C", 0.0, 0.0, 0.4258], ["C", 0.1667, 0.3333, 0.4258], ["C", 0.3333, 0.6667, 0.4258], ["C", 0.3333, 0.1667, 0.4258], ["C", 0.5, 0.5, 0.4258], ["C", 0.6667, 0.8333, 0.4258], ["C", 0.5, 1.0, 0.4258], ["C", 0.6667, 0.3333, 0.4258], ["C", 0.8333, 0.6667, 0.4258], ["C", 0.8333, 0.1667, 0.4258], ["Si", 1.0, 0.5, 0.3838], ["Si", 0.1667, 0.8333, 0.3838], ["Si", 0.0, 0.0, 0.3838], ["Si", 0.1667, 0.3333, 0.3838], ["Si", 0.3333, 0.6667, 0.3838], ["Si", 0.3333, 0.1667, 0.3838], ["Si", 0.5, 0.5, 0.3838], ["Si", 0.6667, 0.8333, 0.3838], ["Si", 0.5, 1.0, 0.3838], ["Si", 0.6667, 0.3333, 0.3838], ["Si", 0.8333, 0.6667, 0.3838], ["Si", 0.8333, 0.1667, 0.3838], ["C", 0.1667, 0.6667, 0.3699], ["C", 0.3333, 0.0, 0.3699], ["C", 0.1667, 0.1667, 0.3699], ["C", 0.3333, 0.5, 0.3699], ["C", 0.5, 0.8333, 0.3699], ["C", 0.5, 0.3333, 0.3699], ["C", 0.6667, 0.6667, 0.3699], ["C", 0.8333, 0.0, 0.3699], ["C", 0.6667, 0.1667, 0.3699], ["C", 0.8333, 0.5, 0.3699], ["C", 0.0, 0.8333, 0.3699], ["C", 0.0, 0.3333, 0.3699], ["H", 0.1667, 0.6667, 0.3462], ["H", 0.3333, 0.0, 0.3462], ["H", 0.1667, 0.1667, 0.3462], ["H", 0.3333, 0.5, 0.3462], ["H", 0.5, 0.8333, 0.3462], ["H", 0.5, 0.3333, 0.3462], ["H", 0.6667, 0.6667, 0.3462], ["H", 0.8333, 0.0, 0.3462], ["H", 0.6667, 0.1667, 0.3462], ["H", 0.8333, 0.5, 0.3462], ["H", 0.0, 0.8333, 0.3462], ["H", 0.0, 0.3333, 0.3462], ["Si", 0.0003, 0.5052, 0.9996], ["Si", 0.1653, 0.8314, 0.9993], ["Si", 0.9975, 0.9965, 0.9995], ["Si", 0.1679, 0.3298, 0.9996], ["Si", 0.3308, 0.6621, 0.9993], ["Si", 0.3321, 0.1659, 0.999], ["Si", 0.4976, 0.4989, 0.9981], ["Si", 0.6591, 0.8343, 0.9994], ["Si", 0.4951, 0.9983, 0.0007], ["Si", 0.6738, 0.3332, 0.0002], ["Si", 0.834, 0.6656, 0.9986], ["Si", 0.8303, 0.1631, 0.0094], ["C", 0.1673, 0.6662, 0.0138], ["C", 0.3295, 0.999, 0.0139], ["C", 0.1641, 0.1639, 0.0137], ["C", 0.3319, 0.497, 0.0138], ["C", 0.4946, 0.8308, 0.0141], ["C", 0.5029, 0.3336, 0.0125], ["C", 0.6658, 0.6672, 0.0119], ["C", 0.8309, 0.9965, 0.0145], ["C", 0.6642, 0.1638, 0.0155], ["C", 0.8344, 0.5013, 0.0143], ["C", 0.9988, 0.8316, 0.0135], ["C", 0.9995, 0.3337, 0.0126], ["Si", 0.1669, 0.6673, 0.0554], ["Si", 0.3316, 0.9991, 0.0554], ["Si", 0.1668, 0.1659, 0.0553], ["Si", 0.3337, 0.4994, 0.0554], ["Si", 0.498, 0.8319, 0.0555], ["Si", 0.5007, 0.334, 0.0548], ["Si", 0.6661, 0.6662, 0.0546], ["Si", 0.8327, 0.9983, 0.0567], ["Si", 0.6652, 0.1659, 0.0571], ["Si", 0.8336, 0.5013, 0.0556], ["Si", 0.0003, 0.833, 0.0552], ["Si", 0.0007, 0.3343, 0.0563], ["C", 0.1667, 0.5, 0.0696], ["C", 0.3333, 0.8333, 0.0696], ["C", 0.1667, 1.0, 0.0696], ["C", 0.3333, 0.3333, 0.0696], ["C", 0.5, 0.6667, 0.0696], ["C", 0.5, 0.1667, 0.0696], ["C", 0.6667, 0.5, 0.0696], ["C", 0.8333, 0.8333, 0.0696], ["C", 0.6667, 1.0, 0.0696], ["C", 0.8333, 0.3333, 0.0696], ["C", 0.0, 0.6667, 0.0696], ["C", 0.0, 0.1667, 0.0696], ["Si", 0.1667, 0.5, 0.1115], ["Si", 0.3333, 0.8333, 0.1115], ["Si", 0.1667, 1.0, 0.1115], ["Si", 0.3333, 0.3333, 0.1115], ["Si", 0.5, 0.6667, 0.1115], ["Si", 0.5, 0.1667, 0.1115], ["Si", 0.6667, 0.5, 0.1115], ["Si", 0.8333, 0.8333, 0.1115], ["Si", 0.6667, 1.0, 0.1115], ["Si", 0.8333, 0.3333, 0.1115], ["Si", 0.0, 0.6667, 0.1115], ["Si", 0.0, 0.1667, 0.1115], ["C", 0.1667, 0.6667, 0.1255], ["C", 0.3333, 0.0, 0.1255], ["C", 0.1667, 0.1667, 0.1255], ["C", 0.3333, 0.5, 0.1255], ["C", 0.5, 0.8333, 0.1255], ["C", 0.5, 0.3333, 0.1255], ["C", 0.6667, 0.6667, 0.1255], ["C", 0.8333, 0.0, 0.1255], ["C", 0.6667, 0.1667, 0.1255], ["C", 0.8333, 0.5, 0.1255], ["C", 0.0, 0.8333, 0.1255], ["C", 0.0, 0.3333, 0.1255], ["Si", 0.1667, 0.6667, 0.1673], ["Si", 0.3333, 0.0, 0.1673], ["Si", 0.1667, 0.1667, 0.1673], ["Si", 0.3333, 0.5, 0.1673], ["Si", 0.5, 0.8333, 0.1673], ["Si", 0.5, 0.3333, 0.1673], ["Si", 0.6667, 0.6667, 0.1673], ["Si", 0.8333, 0.0, 0.1673], ["Si", 0.6667, 0.1667, 0.1673], ["Si", 0.8333, 0.5, 0.1673], ["Si", 0.0, 0.8333, 0.1673], ["Si", 0.0, 0.3333, 0.1673], ["C", 1.0, 0.5, 0.1811], ["C", 0.1667, 0.8333, 0.1811], ["C", 0.0, 0.0, 0.1811], ["C", 0.1667, 0.3333, 0.1811], ["C", 0.3333, 0.6667, 0.1811], ["C", 0.3333, 0.1667, 0.1811], ["C", 0.5, 0.5, 0.1811], ["C", 0.6667, 0.8333, 0.1811], ["C", 0.5, 1.0, 0.1811], ["C", 0.6667, 0.3333, 0.1811], ["C", 0.8333, 0.6667, 0.1811], ["C", 0.8333, 0.1667, 0.1811], ["Si", 1.0, 0.5, 0.223], ["Si", 0.1667, 0.8333, 0.223], ["Si", 0.0, 0.0, 0.223], ["Si", 0.1667, 0.3333, 0.223], ["Si", 0.3333, 0.6667, 0.223], ["Si", 0.3333, 0.1667, 0.223], ["Si", 0.5, 0.5, 0.223], ["Si", 0.6667, 0.8333, 0.223], ["Si", 0.5, 1.0, 0.223], ["Si", 0.6667, 0.3333, 0.223], ["Si", 0.8333, 0.6667, 0.223], ["Si", 0.8333, 0.1667, 0.223], ["C", 0.1667, 0.6667, 0.237], ["C", 0.3333, 0.0, 0.237], ["C", 0.1667, 0.1667, 0.237], ["C", 0.3333, 0.5, 0.237], ["C", 0.5, 0.8333, 0.237], ["C", 0.5, 0.3333, 0.237], ["C", 0.6667, 0.6667, 0.237], ["C", 0.8333, 0.0, 0.237], ["C", 0.6667, 0.1667, 0.237], ["C", 0.8333, 0.5, 0.237], ["C", 0.0, 0.8333, 0.237], ["C", 0.0, 0.3333, 0.237], ["H", 0.1667, 0.6667, 0.2607], ["H", 0.3333, 0.0, 0.2607], ["H", 0.1667, 0.1667, 0.2607], ["H", 0.3333, 0.5, 0.2607], ["H", 0.5, 0.8333, 0.2607], ["H", 0.5, 0.3333, 0.2607], ["H", 0.6667, 0.6667, 0.2607], ["H", 0.8333, 0.0, 0.2607], ["H", 0.6667, 0.1667, 0.2607], ["H", 0.8333, 0.5, 0.2607], ["H", 0.0, 0.8333, 0.2607], ["H", 0.0, 0.3333, 0.2607], ["Ta", 0.0153, 0.3321, 0.6715], ["O", 0.949, 0.625, 0.8577], ["O", 0.7844, 0.4558, 0.7705], ["O", 0.5305, 0.6482, 0.8159], ["O", 0.4842, 0.4969, 0.9616], ["La", 0.2418, 0.7279, 0.6795], ["O", 0.1543, 0.3284, 0.6414], ["O", 0.4298, 0.6503, 0.9083], ["La", 0.1428, 0.1019, 0.9251], ["La", 0.3935, 0.4592, 0.6663], ["O", 0.1778, 0.8416, 0.6427], ["Ta", 0.5148, 0.3763, 0.7291], ["La", 0.7512, 0.0524, 0.868], ["O", 0.0476, 0.7361, 0.6951], ["O", 0.665, 0.8312, 0.644], ["O", 0.7006, 0.3228, 0.9653], ["Ta", 0.0144, 0.6681, 0.9337], ["O", 0.8925, 0.3668, 0.6982], ["Ta", 0.7739, 0.4586, 0.8688], ["O", 0.1748, 0.0606, 0.8704], ["La", 0.8284, 0.5501, 0.6796], ["Ta", 0.0444, 0.9195, 0.7597], ["O", 0.8448, 0.6626, 0.9622], ["O", 0.1737, 0.7056, 0.9101], ["La", 0.8803, 0.2654, 0.9329], ["La", 0.7368, 0.6437, 0.7896], ["O", 0.536, 0.4956, 0.7604], ["O", 0.9328, 0.0597, 0.8408], ["O", 0.6707, 0.341, 0.6443], ["O", 0.7159, 0.807, 0.8751], ["Ta", 0.3146, 0.489, 0.9338], ["O", 0.3503, 0.1378, 0.8263], ["O", 0.6539, 0.8528, 0.9641], ["O", 0.3291, 0.6483, 0.963], ["La", 0.5129, 0.5599, 0.8666], ["O", 0.8181, 0.6769, 0.642], ["O", 0.3671, 0.7162, 0.7731], ["La", 0.1629, 0.2067, 0.824], ["La", 0.5378, 0.3024, 0.9303], ["O", 0.8536, 0.331, 0.8627], ["O", 0.9782, 0.9891, 0.964], ["La", 0.5718, 0.2447, 0.798], ["O", 0.343, 0.2026, 0.6437], ["O", 0.3452, 0.645, 0.6426], ["O", 0.3786, 0.9729, 0.6999], ["La", 0.48, 0.9511, 0.7458], ["O", 0.8444, 0.1848, 0.6443], ["O", 0.0116, 0.3905, 0.7527], ["O", 0.0044, 0.5139, 0.9635], ["O", 0.0655, 0.0145, 0.7221], ["O", 0.203, 0.888, 0.7596], ["O", 0.4886, 0.0088, 0.7963], ["O", 0.9114, 0.0735, 0.9086], ["O", 0.3288, 0.1727, 0.9634], ["La", 0.1143, 0.5302, 0.8701], ["O", 0.3345, 0.297, 0.708], ["O", 0.0825, 0.0983, 0.7769], ["O", 0.4983, 0.0147, 0.9657], ["O", 0.1919, 0.4628, 0.6921], ["O", 0.1667, 0.3305, 0.9633], ["La", 0.8061, 0.9111, 0.6851], ["La", 0.9462, 0.857, 0.8579], ["O", 0.4864, 0.9841, 0.6418], ["O", 0.9818, 0.8084, 0.9126], ["O", 0.3555, 0.0695, 0.911], ["La", 0.6164, 0.1317, 0.6773], ["O", 0.1359, 0.4174, 0.9132], ["O", 0.2483, 0.3975, 0.785], ["O", 0.3855, 0.9285, 0.8615], ["La", 0.2536, 0.8571, 0.8085], ["La", 0.1938, 0.0178, 0.6799], ["O", 0.6792, 0.526, 0.8964], ["O", 0.0088, 0.4954, 0.6449], ["O", 0.2778, 0.4471, 0.8446], ["O", 0.8922, 0.4874, 0.9111], ["O", 0.2204, 0.6382, 0.8244], ["Ta", 0.3383, 0.5804, 0.8025], ["O", 0.1571, 0.8164, 0.9629], ["O", 0.6682, 0.3447, 0.7145], ["O", 0.561, 0.2604, 0.8722], ["Ta", 0.8297, 0.3519, 0.7429], ["O", 0.648, 0.9626, 0.7063], ["O", 0.7133, 0.1714, 0.7575], ["Ta", 0.3741, 0.0917, 0.8684], ["O", 0.6645, 0.1057, 0.9114], ["O", 0.979, 0.172, 0.6938], ["La", 0.7644, 0.7992, 0.9286], ["O", 0.9982, 0.8367, 0.8034], ["O", 0.8524, 0.7802, 0.7496], ["La", 0.421, 0.8807, 0.9259], ["O", 0.5907, 0.5317, 0.6969], ["O", 0.4581, 0.2073, 0.7534], ["O", 0.679, 0.4846, 0.8348], ["O", 0.0032, 0.9974, 0.6452], ["La", 0.1323, 0.2693, 0.7389], ["O", 0.3573, 0.3617, 0.9115]]}, "definitions": "The barrier for holes is the channel's valence edge less the insulator's, and that for electrons is the insulator's conduction edge less the channel's. By our own rule, the glass's valence edge passes over one filled level for every 20 anions, which in oxides usually puts it 0.2 to 0.7 eV under the highest, and with nitrogen can put it further. Its conduction edge passes over up to as many empty levels that are spread over fewer than ten atoms.", "run_times": ["r²SCAN and HSE06 on the channel's crystal (8 atoms): 8 s on 16 vCPUs (Intel Xeon).", "melt, quench and vibrations of the glass with PET-MAD, 6 runs (95 atoms): 2,157 to 3,503 s each on 4 vCPUs (AMD EPYC).", "r²SCAN relaxation of the glass in the DFT code, 6 runs (95 atoms): 153 to 1,189 s each on 16 vCPUs (AMD EPYC, Intel Xeon).", "levels of the glass in the DFT code, once with HSE06 and twice with dielectric-dependent PBE0, 6 runs (95 atoms): 379 to 467 s each on 16 vCPUs (AMD EPYC, Intel Xeon).", "melt and quench of the insulator on the channel with PET-MAD, 10 runs (264 atoms): 1,198 to 1,435 s each on 16 vCPUs (AMD EPYC).", "r²SCAN relaxation of the stack in the DFT code, 10 runs (360 atoms): 215 to 1,100 s each on 16 vCPUs (AMD EPYC, Intel Xeon)."]}